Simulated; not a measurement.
{"formula": "Rb2CrAs2", "space_group": "Ibam", "property": "Bader charges", "method": {"name": "r²SCAN+rVV10, with Bader's analysis of the density", "program": "our DFT code", "known_error": "In our tests on over 100 crystals, our DFT code's and VASP's mean charges of an element differed by 0.01 e in the median, and by about 0.3 e at most, in perchlorates, where our DFT code's match a calculation with all the electrons."}, "notes": ["A Bader charge is not an oxidation state: in a salt it's usually smaller, and in an alloy it also counts how the atoms share the space.", "Our own script averages the atoms' charges, and gives any maximum of the density on a bond between two like atoms of a non-metal or metalloid to those atoms.", "Electrons between the atoms, as in an electride, count as an atom's unless the density has a maximum there.", "The remaining notes are on the crystal's structure and ground state.", "r²SCAN puts the magnetic metals Cr, Fe and Co too low in energy beside many of their compounds, so one that has been made can seem unstable, most of all where that element is among its competing phases.", "r²SCAN+rVV10 can give a metal moments that are too large, or that the real one lacks, and can choose the wrong order."], "caution": "The crystal's structure or ground state is in some doubt; see the notes after the results.", "values": {"mean_charges_e": {"Rb": 0.76, "Cr": 0.88, "As": -1.2}, "mean_basin_volumes_Å3": {"Rb": 30.7, "Cr": 13.7, "As": 42.8}}, "structure": {"cell": {"a": 7.346, "b": 13.675, "c": 6.394}, "sites": [["Rb", "8j", 0.1522, 0.3491, 0], ["Cr", "4a", 0, 0, 0.25], ["As", "8j", 0.1722, 0.0938, 0]], "relaxed_in": "r²SCAN+rVV10", "starting_structure": "a guess, made by putting other elements into another crystal's structure, and relaxing or resizing it with learned potentials"}, "ground_state": {"method": "r²SCAN+rVV10", "program": "our DFT code", "energy_above_hull_meV_per_atom": 46, "magnetic_order": "ferromagnetic", "kind_of_order_is_decided_in_this_method": false}, "notes_on_the_results": {"notes": ["The remaining notes are on the crystal's structure and ground state.", "The magnetic order is undecided, since the lowest states are too close to rank with confidence."]}, "run_times": {"this_property": ["Our DFT code, r²SCAN+rVV10 single point with Bader charges (10 atoms, 384 k-points, spin-polarised): 1.7 min on 16 vCPUs (Intel Xeon)."]}}